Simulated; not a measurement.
{"formula": "IrBrCl2", "space_group": "Cm", "property": "effective masses", "method": {"name": "r²SCAN+rVV10 without spin–orbit coupling or phonons, as the bare bands' conductivity masses, averaged over each edge's carriers at 300 K", "program": "The DFT code and BoltzTraP2 26.3.1", "known_error": "We have no test on the edges of a gap that may lie between d levels, whose masses depend strongly on the functional."}, "notes": ["The layers lie in the ab plane.", "A carrier's mass is the harmonic mean over directions.", "The distance to the next band is the least at one k-point, among the states within 0.1 eV of the edge.", "Spin–orbit coupling on its heavy atoms can change the masses markedly.", "Coordinates of k are in the reciprocal axes of the conventional cell.", "The remaining notes are on the crystal's structure and ground state.", "In our tests on compounds of Rh, Ir, Pd, Pt or Au with oxygen or a halogen, the gap in r²SCAN+rVV10 was typically 30 to 50% narrower than HSE06's, which may itself be too wide."], "caution": "The crystal's structure or ground state is in some doubt; see the notes after the results.", "structure": {"cell": {"a": 6.167, "b": 10.581, "c": 5.852, "beta": 91.97}, "sites": [["Ir", "4b", 0, 0.1654, 0], ["Br", "4b", 0.1612, 0.3305, 0.7607], ["Cl", "2a", 0.1457, 0, 0.7844], ["Cl", "2a", 0.8652, 0, 0.2279], ["Cl", "4b", 0.3297, 0.1783, 0.2192]], "relaxed_in": "r²SCAN+rVV10", "starting_structure": "a calculated one from the Alexandria database"}, "values": {"electron_mass_mₑ": 1.8, "electron_masses_by_direction_mₑ": {"at 4° from the normal to the ab plane": 1.2, "at 4° from a": 2.2, "along b": 2.7}, "electron_mass_within_layers_mₑ": 2.4, "electron_density_of_states_mass_mₑ": 5.3, "effective_density_of_conduction_states_at_300_K_per_cm3": 3e+20, "conduction_bottom_at": "near k = (0.62, 0.06, 0.34)", "distance_to_the_next_conduction_band_eV": 0.03, "hole_mass_mₑ": 2.3, "hole_masses_by_direction_mₑ": {"along b": 1.8, "at 16° from [10−1]": 2.0, "at 19° from [101]": 4.8}, "hole_mass_within_layers_mₑ": 2.0, "hole_density_of_states_mass_mₑ": 4.3, "effective_density_of_valence_states_at_300_K_per_cm3": 2.3e+20, "valence_top_at": "zone-boundary point k = (0.5, 0.5, 0)", "distance_to_the_next_valence_band_eV": 0.05}, "ground_state": {"method": "r²SCAN+rVV10", "program": "dft", "energy_above_hull_meV_per_atom": 13, "magnetic_order": "none"}, "notes_on_the_results": {"notes": ["The remaining notes are on the crystal's structure and ground state.", "Another structure of this formula, one from OQMD in space group C2/m, lies 10 meV per atom below the crystal."]}, "run_times": {"this_property": ["r²SCAN+rVV10 single point with band energies, 5 runs (8 atoms, 60 k-points): from 11 s (bands at 88 k-points) to 20 s (bands at 283 k-points) on 16 vCPUs (Intel Xeon), summing to 84 s.", "r²SCAN+rVV10 single point with band energies (8 atoms, 60 k-points, bands at 1 k-point): 12 s on 4 vCPUs (Intel Xeon).", "BoltzTraP2, band interpolation and Boltzmann transport (8 atoms, 7 bands, 602 irreducible k-points): 10 s on 4 vCPUs (AMD EPYC).", "Together these used 24 vCPU-minutes."]}}